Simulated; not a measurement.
{"formula": "GaSnS3", "space_group": "P2_1", "property": "Mössbauer parameters", "of": {"nucleus": "119Sn"}, "method": {"name": "r²SCAN+rVV10", "program": "dft", "known_error": "In our tests its isomer shifts missed 27 measured ones by 0.12 mm/s on average, and its splittings were typically a quarter off, and too large for tin(II)."}, "notes": ["The parameters are for atoms at rest. Velocities are for the γ ray of 23.87 keV. The splitting has the sign of eQVzz, for the excited level's tabulated quadrupole moment Q of −132 mb (Stone, IAEA, INDC(NDS)-0833, 2021).", "The isomer shift is against CaSnO₃ or SnO₂, from the density at the nucleus by a straight line that is fitted to the measured shifts of 27 sites. How well it ranks similar crystals hasn't been tested.", "Spin–orbit coupling is left out, which can move the gradients at and beside Sn. In our tests it moved some heavy elements' by next to nothing, and Bi's in Bi₂Se₃ by over half."], "values": {"sites": {"Sn": {"isomer_shift_mm_per_s": 2.63, "quadrupole_splitting_mm_per_s": 0.3, "Vzz_1e21_V_per_m2": -3.66, "asymmetry": 0.19, "Vzz_axis": "towards a neighbouring S"}}}, "structure": {"cell": {"a": 3.724, "b": 6.299, "c": 9.87, "beta": 97.49}, "sites": [["Ga", "2a", 0.0755, 0, 0.2341], ["Sn", "2a", 0.3955, 0.9446, 0.6663], ["S", "2a", 0.0653, 0.648, 0.1963], ["S", "2a", 0.127, 0.1717, 0.4437], ["S", "2a", 0.4613, 0.6511, 0.8678]], "relaxed_in": "r²SCAN+rVV10", "starting_structure": "a calculated one from the Alexandria database"}, "ground_state": {"method": "r²SCAN+rVV10", "program": "dft", "energy_above_hull_meV_per_atom": 95, "magnetic_order": "none"}, "notes_on_the_results": {"notes": ["By Löwdin's projections, Sn's valence shell holds 1.54 s and 1.81 p electrons, of which the p orbital along the axis of Vzz holds 0.62 electrons, and the two across it 0.59 each on average. These counts move charge from anions to cations, so they compare only between sites with like neighbours, and to about 0.03 electron. In our tests an imbalance of under 0.2 electron followed the gradient poorly. In a few test crystals an s electron was worth about +3.6 mm/s of shift, and a p electron −0.4."]}, "run_times": {"this_property": ["r²SCAN+rVV10 single point with electric field gradients, 2 runs (10 atoms): 28 s (840 k-points) and 40 s (1,760 k-points) on 16 vCPUs (AMD EPYC).", "r²SCAN+rVV10 single point (10 atoms, 400 k-points): 22 s on 16 vCPUs (AMD EPYC).", "Together these used 24 vCPU-minutes."]}}